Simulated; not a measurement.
{"formula": "Cr3GaC", "space_group": "Pm-3m", "property": "magnetic ordering temperature, exchange couplings and magnons", "method": {"name": "r²SCAN linear response, with a classical Monte Carlo", "program": "The DFT code and UppASD 6.0.2"}, "notes": ["The spins are turned slightly, with all the electrons free to relax, and the energy is mapped on E = −Σ J e·e over pairs of unit vectors, so a positive J favours parallel spins.", "The model leaves out anisotropy, which can hold a collinear order against a small gain.", "The Curie–Weiss temperature is much rougher than an ordering temperature, and can have the wrong sign where couplings compete.", "A coupling's neighbours are the number of such pairs that an atom of its first site has, on average.", "The remaining notes are on the crystal's structure and ground state.", "r²SCAN puts the magnetic metals Cr, Fe and Co too low in energy beside many of their compounds, so one that has been made can seem unstable, most of all where that element is among its competing phases.", "r²SCAN can give a metal moments that are too large, or that the real one lacks, and can choose the wrong order."], "caution": "Some of these results are doubtful; see the notes after them.", "structure": {"cell": {"a": 3.952}, "sites": [["Cr", "3c", 0, 0.5, 0.5], ["Ga", "1a", 0, 0, 0], ["C", "1b", 0.5, 0.5, 0.5]], "relaxed_in": "r²SCAN", "starting_structure": "a calculated one from the Alexandria database"}, "values": {"curie_temperature_K": null, "mean_field_temperature_K": null, "curie_weiss_temperature_K": -246, "model_keeps_the_order": false, "magnon_bandwidth_meV": null, "mean_spins_with_what_they_induce_μB": {"Cr": 2.46}, "chief_couplings": [{"pair": "Cr–Cr", "distance_Å": 2.79, "neighbours": 8, "J_meV": -12.4}, {"pair": "Cr–Cr", "distance_Å": 3.95, "neighbours": 2, "J_meV": -85.2}, {"pair": "Cr–Cr", "distance_Å": 3.95, "neighbours": 4, "J_meV": 42.9}, {"pair": "Cr–Cr", "distance_Å": 4.84, "neighbours": 16, "J_meV": -15.2}, {"pair": "Cr–Cr", "distance_Å": 5.59, "neighbours": 8, "J_meV": 34.7}, {"pair": "Cr–Cr", "distance_Å": 5.59, "neighbours": 4, "J_meV": 14.0}, {"pair": "Cr–Cr", "distance_Å": 6.25, "neighbours": 16, "J_meV": -3.1}, {"pair": "Cr–Cr", "distance_Å": 7.9, "neighbours": 2, "J_meV": 11.4}, {"pair": "Cr–Cr", "distance_Å": 7.9, "neighbours": 4, "J_meV": 4.2}, {"pair": "Cr–Cr", "distance_Å": 8.38, "neighbours": 8, "J_meV": -8.7}, {"pair": "Cr–Cr", "distance_Å": 8.38, "neighbours": 16, "J_meV": -1.7}]}, "ground_state": {"method": "r²SCAN", "program": "dft", "energy_above_hull_meV_per_atom": 81, "magnetic_order": "ferromagnetic"}, "notes_on_the_results": {"notes": ["In this calculation it is a metal.", "All of one atom's couplings add up to: Cr −63.7 meV. The model fades them out between 12 and 24 Å, and each sum is of the faded ones, though the chief couplings are given whole. Couplings that aren't listed change these sums markedly.", "Cooled in UppASD, the model ends in a spiral or canted state, 450 meV per spin below this order. In that state the Cr–Cr pairs at 2.79 Å that are parallel in this order have a mean cosine of −0.50, and the Cr–Cr pairs at 4.84 Å that are parallel in this order have a mean cosine of −0.50.", "In a classical Monte Carlo (UppASD) the cooled state orders at 2980 K, against 3230 K in mean field. Since that state isn't the collinear order that was calculated, neither of its temperatures is given as a value. Couplings from small turns may not hold so far from the calculated order, so they suggest only that turning some spins would lower it.", "The response is on a k-mesh of 1,458 points, with a smearing of 0.1 eV.", "A metal's distant couplings converge slowly. In our test on 142 metals of up to 16 atoms, by the force theorem, a k-mesh 1.5 times as fine, with the couplings faded out by 36 Å, changed the mean-field temperature by a median 1%. It changed those stiffnesses and magnon speeds that we would give as values by a median 3%, and one in ten by over 14%, and it reversed the order's stability against small turns in 9 of the metals."]}, "run_times": {"this_property": ["r²SCAN single point (5 atoms, 256 k-points, spin-polarised, light settings): 7 s on 4 vCPUs (AMD EPYC).", "r²SCAN single point with exchange couplings (5 atoms, 1,458 k-points, spin-polarised): 12 min on 4 vCPUs (Intel Xeon).", "UppASD, classical Heisenberg Monte Carlo temperature scan with the model's ground state (3 spins and 4,242 couplings per cell, supercells of some thousands of spins): 13 min on 4 vCPUs (AMD EPYC).", "Together these used 99 vCPU-minutes."]}}